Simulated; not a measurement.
{"formula": "ErZnGa", "space_group": "P6_3/mmc", "property": "Bader charges", "method": {"name": "r²SCAN, with Bader's analysis of the density", "program": "our DFT code", "known_error": "In our tests on ten compounds of lanthanides with 4f in the core, our DFT code's charge on the lanthanide was 0.03 to 0.08 e higher than VASP's, and no other element's differed by more."}, "notes": ["A Bader charge is not an oxidation state: in a salt it's usually smaller, and in an alloy it also counts how the atoms share the space.", "Our own script averages the atoms' charges, and gives any maximum of the density on a bond between two like atoms of a non-metal or metalloid to those atoms.", "Electrons between the atoms, as in an electride, count as an atom's unless the density has a maximum there.", "The remaining notes are on the crystal's structure and ground state.", "A real form can lie above another if it is made at high pressure or temperature. DFT can also misrank two forms, as r²SCAN puts rutile above anatase, and hcp Co above bcc.", "Er is calculated as trivalent, with its 4f electrons held in the core, so their moment and levels are left out. Its PAW file is pslibrary's, regenerated with an added f projector that was set by agreement with VASP."], "structure": {"cell": {"a": 4.322, "c": 7.187}, "sites": [["Er", "2a", 0, 0, 0], ["Zn", "2c", "1/3", "2/3", 0.25], ["Ga", "2d", "1/3", "2/3", 0.75]], "relaxed_in": "r²SCAN", "starting_structure": "a calculated one from the Materials Project"}, "values": {"mean_charges_e": {"Er": 1.52, "Zn": -0.53, "Ga": -0.99}, "mean_basin_volumes_Å3": {"Er": 16.7, "Zn": 18.7, "Ga": 22.8}}, "ground_state": {"method": "r²SCAN", "program": "our DFT code", "energy_above_hull_meV_per_atom": 33, "magnetic_order_without_4f_moments": "none"}, "notes_on_the_results": {"notes": ["The remaining notes are on the crystal's structure and ground state.", "The crystal lies 33 meV per atom above another structure of this formula, one from the Materials Project in space group P6_3mc."]}, "run_times": {"this_property": ["Our DFT code, r²SCAN single point with Bader charges (6 atoms, 1,008 k-points): 20 s on 4 vCPUs (AMD EPYC)."]}}